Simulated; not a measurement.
{"series": "Ions by the loss of vinyl from MMe2(vinyl), in the gas", "what_changes": "the central atom, M", "about": "These values are gathered from the members' own records, and the series may have further members that aren't given here. A pair of members is compared in the methods that have both. The methods disagree on it if two put it in opposite orders, each by more than any stated margin, and it's otherwise too close to tell if one is within that margin. Signs are counted likewise. A percentage is null where the mean size is within the margin. Agreement between methods doesn't show that they're right.", "quantities": [{"quantity": "the threshold at 0 K of dissociative attachment, with the electron on what is lost, in eV", "methods_and_checks": ["A threshold is the least energy that an electron has to bring for the parts at rest, with no barrier or resonance calculated, and a negative one means that the step gives out energy. Single points in PySCF, in a triple-zeta basis with diffuse functions (quadruple zeta for CCSD(T)), on ωB97X-D3(BJ) structures, with a shared spin–orbit shift and, unless the value is vertical, zero-point energy. A member may never have been made. Each ion has the lowest form that any start reached. Other isomers weren't searched for, and may lie lower. Thresholds of attachment aren't checked against measurements."], "members": [{"member": "e⁻ + AlMe2(vinyl) → AlMe2 + C2H3⁻", "ωB97M-V": 3.31, "PBE0-D3(BJ)": 3.22, "r²SCAN-D4": 3.16, "B2GP-PLYP-D3(BJ)": 3.3, "CCSD(T)": 3.28}, {"member": "e⁻ + GaMe2(vinyl) → GaMe2 + C2H3⁻", "ωB97M-V": 2.91, "PBE0-D3(BJ)": 2.97, "r²SCAN-D4": 2.89, "B2GP-PLYP-D3(BJ)": 3.03, "CCSD(T)": 3.01}, {"member": "e⁻ + InMe2(vinyl) → InMe2 + C2H3⁻", "ωB97M-V": 2.4, "PBE0-D3(BJ)": 2.42, "r²SCAN-D4": 2.3, "B2GP-PLYP-D3(BJ)": 2.46, "CCSD(T)": 2.44}, {"member": "e⁻ + SiMe2(vinyl) → SiMe2 + C2H3⁻", "ωB97M-V": 2.29, "PBE0-D3(BJ)": 2.74, "r²SCAN-D4": 2.79, "B2GP-PLYP-D3(BJ)": 2.56, "CCSD(T)": 2.41}, {"member": "e⁻ + GeMe2(vinyl) → GeMe2 + C2H3⁻", "note": "GeMe2 keeps 1 imaginary mode, of up to 65i cm⁻¹, which pushing the atoms that way didn't remove.", "ωB97M-V": 1.7, "PBE0-D3(BJ)": 2.0, "r²SCAN-D4": 2.02, "B2GP-PLYP-D3(BJ)": 1.9, "CCSD(T)": 1.81}, {"member": "e⁻ + SnMe2(vinyl) → SnMe2 + C2H3⁻", "ωB97M-V": 1.31, "PBE0-D3(BJ)": 1.51, "r²SCAN-D4": 1.5, "B2GP-PLYP-D3(BJ)": 1.4, "CCSD(T)": 1.35}], "agreement": {"margin": 0.05, "all methods": {"on_each_member's_sign": {"agree": 6, "disagree": 0}, "on_each_pair's_order": {"agree": 14, "disagree": 1}}, "PBE0-D3(BJ) against ωB97M-V": {"on_each_member's_sign": {"agree": 6, "disagree": 0}, "on_each_pair's_order": {"agree": 14, "disagree": 1}, "mean_difference": 0.157, "mean_absolute_difference_as_percent_of_the_mean_size": 8.0, "mean_absolute_difference_in_changes_between_members_as_percent_of_their_mean_size": 26.8}, "r²SCAN-D4 against ωB97M-V": {"on_each_member's_sign": {"agree": 6, "disagree": 0}, "on_each_pair's_order": {"agree": 14, "disagree": 1}, "mean_difference": 0.123, "mean_absolute_difference_as_percent_of_the_mean_size": 9.2, "mean_absolute_difference_in_changes_between_members_as_percent_of_their_mean_size": 34.4}, "B2GP-PLYP-D3(BJ) against ωB97M-V": {"on_each_member's_sign": {"agree": 6, "disagree": 0}, "on_each_pair's_order": {"agree": 14, "disagree": 1}, "mean_difference": 0.122, "mean_absolute_difference_as_percent_of_the_mean_size": 5.4, "mean_absolute_difference_in_changes_between_members_as_percent_of_their_mean_size": 13.5}, "CCSD(T) against ωB97M-V": {"on_each_member's_sign": {"agree": 6, "disagree": 0}, "on_each_pair's_order": {"agree": 14, "disagree": 0, "too_close_to_tell": 1}, "mean_difference": 0.0633, "mean_absolute_difference_as_percent_of_the_mean_size": 3.2, "mean_absolute_difference_in_changes_between_members_as_percent_of_their_mean_size": 7.4}}}, {"quantity": "the threshold at 0 K of dissociative ionisation, in eV", "methods_and_checks": ["A threshold is the least energy that an electron has to bring for the parts at rest, with no barrier or resonance calculated, and a negative one means that the step gives out energy. Single points in PySCF, in a triple-zeta basis with diffuse functions (quadruple zeta for CCSD(T)), on ωB97X-D3(BJ) structures, with a shared spin–orbit shift and, unless the value is vertical, zero-point energy. A member may never have been made. Each ion has the lowest form that any start reached. Other isomers weren't searched for, and may lie lower. The check that follows covers only the members that are marked as within it. On 16 measured thresholds of dissociative ionisation (of halomethanes, three hydrides and three carbonyls), ωB97M-V is off by a mean of 0.25 eV (2.1%), which passes the limit of 3% that was set beforehand, as do its trends."], "members": [{"member": "e⁻ + AlMe2(vinyl) → AlMe2⁺ + C2H3 + 2 e⁻", "ωB97M-V": 10.01, "PBE0-D3(BJ)": 9.94, "r²SCAN-D4": 9.88, "B2GP-PLYP-D3(BJ)": 10.0, "CCSD(T)": 10.12}, {"member": "e⁻ + GaMe2(vinyl) → GaMe2⁺ + C2H3 + 2 e⁻", "ωB97M-V": 9.5, "PBE0-D3(BJ)": 9.4, "r²SCAN-D4": 9.35, "B2GP-PLYP-D3(BJ)": 9.51, "CCSD(T)": 9.63}, {"member": "e⁻ + InMe2(vinyl) → InMe2⁺ + C2H3 + 2 e⁻", "ωB97M-V": 8.91, "PBE0-D3(BJ)": 8.75, "r²SCAN-D4": 8.66, "B2GP-PLYP-D3(BJ)": 8.85, "CCSD(T)": 8.96}, {"member": "e⁻ + SiMe2(vinyl) → SiMe2⁺ + C2H3 + 2 e⁻", "ωB97M-V": 10.74, "PBE0-D3(BJ)": 10.82, "r²SCAN-D4": 10.73, "B2GP-PLYP-D3(BJ)": 10.8, "CCSD(T)": 10.93}, {"member": "e⁻ + GeMe2(vinyl) → GeMe2⁺ + C2H3 + 2 e⁻", "ωB97M-V": 10.24, "PBE0-D3(BJ)": 10.25, "r²SCAN-D4": 10.2, "B2GP-PLYP-D3(BJ)": 10.31, "CCSD(T)": 10.43}, {"member": "e⁻ + SnMe2(vinyl) → SnMe2⁺ + C2H3 + 2 e⁻", "ωB97M-V": 9.67, "PBE0-D3(BJ)": 9.6, "r²SCAN-D4": 9.52, "B2GP-PLYP-D3(BJ)": 9.66, "CCSD(T)": 9.78}], "agreement": {"margin": 0.05, "all methods": {"on_each_member's_sign": {"agree": 6, "disagree": 0}, "on_each_pair's_order": {"agree": 15, "disagree": 0}}, "PBE0-D3(BJ) against ωB97M-V": {"on_each_member's_sign": {"agree": 6, "disagree": 0}, "on_each_pair's_order": {"agree": 15, "disagree": 0}, "mean_difference": -0.0517, "mean_absolute_difference_as_percent_of_the_mean_size": 0.8, "mean_absolute_difference_in_changes_between_members_as_percent_of_their_mean_size": 13.1}, "r²SCAN-D4 against ωB97M-V": {"on_each_member's_sign": {"agree": 6, "disagree": 0}, "on_each_pair's_order": {"agree": 15, "disagree": 0}, "mean_difference": -0.122, "mean_absolute_difference_as_percent_of_the_mean_size": 1.2, "mean_absolute_difference_in_changes_between_members_as_percent_of_their_mean_size": 13.2}, "B2GP-PLYP-D3(BJ) against ωB97M-V": {"on_each_member's_sign": {"agree": 6, "disagree": 0}, "on_each_pair's_order": {"agree": 15, "disagree": 0}, "mean_difference": 0.01, "mean_absolute_difference_as_percent_of_the_mean_size": 0.4, "mean_absolute_difference_in_changes_between_members_as_percent_of_their_mean_size": 7.5}, "CCSD(T) against ωB97M-V": {"on_each_member's_sign": {"agree": 6, "disagree": 0}, "on_each_pair's_order": {"agree": 15, "disagree": 0}, "mean_difference": 0.13, "mean_absolute_difference_as_percent_of_the_mean_size": 1.3, "mean_absolute_difference_in_changes_between_members_as_percent_of_their_mean_size": 8.2}}}, {"quantity": "the threshold at 0 K of dissociative attachment, with the electron on what remains, in eV", "methods_and_checks": ["A threshold is the least energy that an electron has to bring for the parts at rest, with no barrier or resonance calculated, and a negative one means that the step gives out energy. Single points in PySCF, in a triple-zeta basis with diffuse functions (quadruple zeta for CCSD(T)), on ωB97X-D3(BJ) structures, with a shared spin–orbit shift and, unless the value is vertical, zero-point energy. A member may never have been made. Each ion has the lowest form that any start reached. Other isomers weren't searched for, and may lie lower. Thresholds of attachment aren't checked against measurements."], "members": [{"member": "e⁻ + AlMe2(vinyl) → AlMe2⁻ + C2H3", "ωB97M-V": 3.09, "PBE0-D3(BJ)": 2.97, "r²SCAN-D4": 2.9, "B2GP-PLYP-D3(BJ)": 3.1, "CCSD(T)": 2.97}, {"member": "e⁻ + GaMe2(vinyl) → GaMe2⁻ + C2H3", "ωB97M-V": 2.64, "PBE0-D3(BJ)": 2.61, "r²SCAN-D4": 2.46, "B2GP-PLYP-D3(BJ)": 2.7, "CCSD(T)": 2.63}, {"member": "e⁻ + InMe2(vinyl) → InMe2⁻ + C2H3", "ωB97M-V": 1.87, "PBE0-D3(BJ)": 1.79, "r²SCAN-D4": 1.6, "B2GP-PLYP-D3(BJ)": 1.83, "CCSD(T)": 1.79}, {"member": "e⁻ + SiMe2(vinyl) → SiMe2⁻ + C2H3", "ωB97M-V": 2.67, "PBE0-D3(BJ)": 2.71, "r²SCAN-D4": 2.59, "B2GP-PLYP-D3(BJ)": 2.75, "CCSD(T)": 2.63}, {"member": "e⁻ + GeMe2(vinyl) → GeMe2⁻ + C2H3", "ωB97M-V": 1.93, "PBE0-D3(BJ)": 1.94, "r²SCAN-D4": 1.79, "B2GP-PLYP-D3(BJ)": 2.01, "CCSD(T)": 1.94}, {"member": "e⁻ + SnMe2(vinyl) → SnMe2⁻ + C2H3", "ωB97M-V": 1.3, "PBE0-D3(BJ)": 1.25, "r²SCAN-D4": 1.08, "B2GP-PLYP-D3(BJ)": 1.29, "CCSD(T)": 1.25}], "agreement": {"margin": 0.05, "all methods": {"on_each_member's_sign": {"agree": 6, "disagree": 0}, "on_each_pair's_order": {"agree": 14, "disagree": 0, "too_close_to_tell": 1}}, "PBE0-D3(BJ) against ωB97M-V": {"on_each_member's_sign": {"agree": 6, "disagree": 0}, "on_each_pair's_order": {"agree": 14, "disagree": 0, "too_close_to_tell": 1}, "mean_difference": -0.0383, "mean_absolute_difference_as_percent_of_the_mean_size": 2.4, "mean_absolute_difference_in_changes_between_members_as_percent_of_their_mean_size": 9.0}, "r²SCAN-D4 against ωB97M-V": {"on_each_member's_sign": {"agree": 6, "disagree": 0}, "on_each_pair's_order": {"agree": 14, "disagree": 0, "too_close_to_tell": 1}, "mean_difference": -0.18, "mean_absolute_difference_as_percent_of_the_mean_size": 8.0, "mean_absolute_difference_in_changes_between_members_as_percent_of_their_mean_size": 10.0}, "B2GP-PLYP-D3(BJ) against ωB97M-V": {"on_each_member's_sign": {"agree": 6, "disagree": 0}, "on_each_pair's_order": {"agree": 14, "disagree": 0, "too_close_to_tell": 1}, "mean_difference": 0.03, "mean_absolute_difference_as_percent_of_the_mean_size": 2.1, "mean_absolute_difference_in_changes_between_members_as_percent_of_their_mean_size": 7.6}, "CCSD(T) against ωB97M-V": {"on_each_member's_sign": {"agree": 6, "disagree": 0}, "on_each_pair's_order": {"agree": 14, "disagree": 0, "too_close_to_tell": 1}, "mean_difference": -0.0483, "mean_absolute_difference_as_percent_of_the_mean_size": 2.3, "mean_absolute_difference_in_changes_between_members_as_percent_of_their_mean_size": 7.2}}}]}